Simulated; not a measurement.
{"formula": "AgBSe2", "space_group": "Cc", "property": "orbital make-up of the electronic states", "method": {"name": "r²SCAN, with Löwdin's projections of the states", "program": "our DFT code", "known_error": "In our tests on 61 crystals, our DFT code and VASP agreed within 0.05 eV on a centre and 1 point on a share nine times in ten, but another choice of orbitals often changes a share by 10 to 60% of itself, and typically moves a centre by 0.1 eV, or by 0.3 for an early metal's d and 0.7 for a metal's p."}, "notes": ["Our DFT code projects the states on free atoms' orbitals, made orthogonal by Löwdin's method, and our own script averages over energy, so counts and shares are approximate.", "A shell's centre is the mean energy of the middle 80% of its filled states, over all its element's atoms, and its marks are the means around their 10% and 90% points. Its count includes its share of the bonds, so a formally empty shell has one too.", "Energies are from the valence-band top, and states are counted down to −12 eV, or −17 for B 2p and Se 4p. A shell may have gaps between its marks, so its centre is a mean and needn't be a level. Weight in a distant band can pull a mark far out, and the centre too.", "The shares of the highest filled and the lowest empty state are means over any states that are degenerate with them. Those within 0.3 eV can differ, since a flatter band nearby can outweigh that state.", "The rest of the states lies in shells that aren't named, such as most elements' outer s, or in no orbital, as between the atoms. Most metals' empty p shells aren't projected on, so their neighbours' counts and shares take in part of that weight.", "These states are calculated without spin–orbit coupling, which would split Se 4p.", "The remaining notes are on the crystal's structure and ground state.", "r²SCAN puts Cu's and Ag's filled d levels too high, so such a compound's gap is typically 0.6 to 1.1 eV too narrow, and can close."], "caution": "The crystal's structure or ground state is in some doubt; see the notes after the results.", "structure": {"cell": {"a": 4.51, "b": 14.973, "c": 5.925, "beta": 111.3}, "sites": [["Ag", "4a", 0, 0.2028, 0], ["B", "4a", 0.1437, 0.4467, 0.8768], ["Se", "4a", 0.1221, 0.3292, 0.74], ["Se", "4a", 0.1384, 0.4398, 0.2107]], "relaxed_in": "r²SCAN", "starting_structure": "a calculated one from the Alexandria database"}, "values": {"filled_shells": {"Ag 4d": {"electrons_per_atom": 9.9, "centre_eV": -3.38, "lower_mark_eV": -4.5, "upper_mark_eV": -1.9}, "B 2p": {"electrons_per_atom": 2.3, "centre_eV": null, "lower_mark_eV": null, "upper_mark_eV": -1.8}, "Se 4p": {"electrons_per_atom": 4.4, "centre_eV": -3.23, "lower_mark_eV": -6.6, "upper_mark_eV": -0.7}}, "shares_within_0.3_eV_of_the_valence_band_top_percent": {"Se 4p": 67, "Ag 4d": 23, "B 2p": 4, "the rest": 6}, "shares_within_0.3_eV_of_the_conduction_band_bottom_percent": {"B 2p": 71, "Se 4p": 13, "Ag 4d": 1, "the rest": 14}, "shares_of_the_highest_filled_state_percent": {"Se 4p": 67, "Ag 4d": 27, "the rest": 6}, "shares_of_the_lowest_empty_state_percent": {"B 2p": 73, "Se 4p": 10, "Ag 4d": 1, "the rest": 16}}, "ground_state": {"method": "r²SCAN", "program": "our DFT code", "energy_above_hull_meV_per_atom": 73, "magnetic_order": "none"}, "notes_on_the_results": {"notes": ["Part of B 2p lies far down, among the s bands, which pull its lower mark down to −13.7 eV, and can pull its centre too, which comes out at −5.82 eV, so neither is given as a value.", "The remaining notes are on the crystal's structure and ground state.", "Another structure of this formula, one built by analogy with a form of CuBSe₂, in space group I-42d, lies 19 meV per atom below the crystal."]}, "run_times": {"this_property": ["Our DFT code, r²SCAN single point with density of states (8 atoms, 180 k-points, 1,960-point k-mesh for the density of states): 52 s on 16 vCPUs (AMD EPYC)."]}}